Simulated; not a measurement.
{"formula": "Ra2ScO3F", "space_group": "I4mm", "property": "phonon spectrum", "method": {"name": "harmonic phonons by finite displacements in r²SCAN", "program": "The DFT code for the forces and phonopy 4.13 for the interpolation, with our own scripts for the force constants and sums", "known_error": "In our tests of r²SCAN on insulators without moments, the highest optical frequency at Γ, without any longitudinal shift, was typically 1.3% from the measured one (91 crystals) and the entropy at 298 K 1.2% (62), with nine in ten within about 6 and 4%, but one soft polar mode was 30% too low."}, "notes": ["The force constants are from frozen waves at 10 distinct wavevectors, on a superlattice that is at least 11 Å across.", "The LO–TO splitting is from Born charges and ε∞ found by perturbation theory with r²SCAN.", "The optical frequencies at Γ are without the shift of the longitudinal modes.", "The sums over the modes are given whether or not the crystal survives to each temperature, and leave out anharmonicity and thermal expansion.", "An instability between the calculated wavevectors could be missed, as could a weak one to a uniform strain.", "The Debye temperature is that of a Debye spectrum with the same mean frequency, and can lie far from the usual one, which rests on the sound waves.", "The dispersion's lines are in the reciprocal axes of the conventional cell, and run from Γ up to the wave that doubles the primitive cell. A point with * is interpolated, which is least sure for the lowest branches, and can make a real mode imaginary. At ζ = 0 the longitudinal modes have their shift for that direction.", "Wavevectors q are in the reciprocal axes of the conventional cell.", "The vibrations are calculated without spin–orbit coupling, which can shift them with such heavy atoms.", "The remaining notes are on the crystal's structure and ground state.", "Nearly all the compounds of Ra from which the hull is built are copies of like elements' compounds, so a missing competing phase is likelier than usual.", "The gap in r²SCAN is typically 20 to 30% too narrow, by our tests."], "values": {"has_imaginary_modes": false, "highest_frequency_cm-1": 645, "optical_frequencies_at_gamma_cm-1": [68, 68, 119, 136, 136, 160, 176, 176, 221, 226, 226, 263, 296, 296, 420, 446, 446, 494], "highest_longitudinal_frequency_at_gamma_cm-1": 583, "frequencies_at_zone_boundary_cm-1": {"q = (0, 0, 1)": [32, 32, 62, 62, 75, 100, 135, 135, 170, 170, 192, 233, 233, 262, 265, 295, 295, 441, 446, 446, 579], "q = (1/2, 0, 1/2)": [62, 67, 68, 74, 88, 108, 137, 155, 180, 198, 211, 231, 265, 281, 317, 328, 366, 423, 438, 474, 597], "q = (1/2, 1/2, 0)": [73, 77, 78, 87, 88, 96, 130, 154, 172, 184, 192, 208, 248, 301, 303, 367, 367, 421, 425, 460, 645]}, "dispersion_cm-1": {"(ζ, 0, 0)": {"ζ = 0": [0, 0, 0, 68, 70, 119, 137, 160, 172, 176, 183, 221, 226, 227, 263, 296, 406, 420, 446, 494, 555], "ζ = 1/4*": [42, 49, 67, 71, 78, 102, 135, 143, 186, 189, 210, 221, 246, 255, 290, 304, 396, 420, 439, 478, 586], "ζ = 1/2": [62, 65, 67, 82, 84, 108, 136, 155, 179, 198, 212, 231, 265, 281, 317, 328, 366, 423, 440, 473, 597], "ζ = 3/4*": [48, 56, 62, 68, 95, 99, 137, 146, 181, 184, 198, 234, 254, 258, 295, 303, 371, 407, 439, 484, 586], "ζ = 1": [32, 32, 62, 62, 75, 100, 135, 135, 170, 170, 192, 233, 233, 262, 265, 295, 295, 441, 446, 446, 579]}, "(ζ, ζ, 0)": {"ζ = 0": [0, 0, 0, 68, 70, 119, 137, 160, 172, 176, 183, 221, 226, 227, 263, 296, 406, 420, 446, 494, 555], "ζ = 1/8*": [27, 33, 61, 68, 72, 108, 143, 145, 171, 187, 205, 218, 230, 254, 271, 305, 404, 416, 442, 482, 578], "ζ = 1/4": [56, 58, 67, 80, 83, 100, 139, 152, 164, 199, 213, 232, 233, 285, 298, 327, 375, 424, 432, 470, 613], "ζ = 3/8*": [69, 73, 75, 82, 86, 101, 138, 154, 169, 195, 210, 211, 236, 296, 330, 346, 354, 425, 427, 463, 637], "ζ = 1/2": [73, 77, 78, 87, 88, 96, 130, 154, 172, 184, 192, 208, 248, 301, 303, 367, 367, 421, 425, 460, 645]}, "(0, 0, ζ)": {"ζ = 0": [0, 0, 0, 68, 68, 120, 137, 137, 176, 176, 190, 226, 226, 263, 279, 296, 296, 435, 446, 446, 583], "ζ = 1/4*": [11, 11, 24, 68, 68, 118, 136, 136, 175, 175, 190, 227, 227, 263, 277, 296, 296, 436, 446, 446, 583], "ζ = 1/2": [21, 21, 47, 66, 66, 113, 136, 136, 173, 173, 191, 230, 230, 263, 272, 295, 295, 438, 446, 446, 581], "ζ = 3/4*": [29, 29, 63, 63, 66, 106, 135, 135, 171, 171, 191, 232, 232, 262, 267, 295, 295, 440, 446, 446, 580], "ζ = 1": [32, 32, 62, 62, 75, 100, 135, 135, 170, 170, 192, 233, 233, 262, 265, 295, 295, 441, 446, 446, 579]}}, "density_of_states": {"bin_width_cm-1": 40, "percent_of_modes": [1, 17, 10, 10, 9, 12, 6, 7, 5, 3, 9, 5, 1, 0, 2, 3, 0]}, "mean_frequency_cm-1": 238, "mean_frequency_by_element_cm-1": {"Ra": 82, "Sc": 294, "O": 339, "F": 191}, "debye_temperature_of_the_mean_frequency_K": 456, "widest_gap_cm-1": 61, "branch_groups": [{"branches": 6, "range_cm-1": [0, 120], "kinetic_energy_percent": {"Ra": 95}}, {"branches": 14, "range_cm-1": [130, 494], "kinetic_energy_percent": {"O": 57, "F": 21, "Sc": 20}}, {"branches": 1, "range_cm-1": [555, 645], "kinetic_energy_percent": {"O": 91}}], "zero_point_energy_meV_per_atom": 44.2, "vibrational_free_energy_meV_per_atom": {"50 K": 44, "100 K": 40, "200 K": 24, "298 K": -2, "600 K": -120, "1000 K": -336}, "vibrational_entropy_J_per_K_mol_atoms": {"50 K": 3.5, "100 K": 9.9, "200 K": 20.9, "298 K": 29.1, "600 K": 45.2, "1000 K": 57.7}, "isochoric_heat_capacity_J_per_K_mol_atoms": {"50 K": 6.2, "100 K": 12.4, "200 K": 19.1, "298 K": 21.8, "600 K": 24.0, "1000 K": 24.6}, "isochoric_specific_heat_at_298_K_J_per_g_K": 0.27, "mean_on_site_force_constant_N_per_m": {"Ra": 108, "Sc": 263, "O": 126, "F": 45}, "rms_displacement_along_one_axis_at_298_K_Å": {"Ra": 0.084, "Sc": 0.074, "O": 0.097, "F": 0.122}, "rms_displacement_along_one_axis_at_0_K_Å": {"Ra": 0.032, "Sc": 0.04, "O": 0.062, "F": 0.071}, "rms_displacement_by_axis_at_298_K_Å": {"Ra": {"c": 0.081, "perpendicular to c": 0.086}, "Sc": {"c": 0.085, "perpendicular to c": 0.068}, "O": {"c": 0.103, "perpendicular to c": 0.094}, "F": {"c": 0.104, "perpendicular to c": 0.13}}}, "structure": {"cell": {"a": 4.2, "c": 14.019}, "sites": [["Ra", "2a", 0, 0, 0], ["Ra", "2a", 0, 0, 0.2754], ["Sc", "2a", 0, 0, 0.6268], ["O", "2a", 0, 0, 0.4834], ["O", "4b", 0, 0.5, 0.1454], ["F", "2a", 0, 0, 0.8005]], "relaxed_in": "r²SCAN", "starting_structure": "a calculated one, made by putting other elements into a structure from the Materials Project or the Crystallography Open Database, with its cell estimated from like compounds, by learned potentials and a fit to DFT's volumes"}, "ground_state": {"method": "r²SCAN", "program": "dft", "energy_above_hull_meV_per_atom": 0, "magnetic_order": "none"}, "notes_on_the_results": {"notes": ["The zone's boundary is listed only where a wave doubles the cell. The softest mode there has 80% of its kinetic energy on Ra, and moves the atoms mostly perpendicular to c."]}, "run_times": {"this_property": ["r²SCAN single point, 40 runs: from 27 s (7 atoms, 128 k-points) to 2.4 min (14 atoms, 64 k-points) on 4 vCPUs (Intel Xeon), summing to 64 min.", "r²SCAN single point, 44 runs (28 atoms, 32 k-points): 19 s to 2.2 min each on 16 vCPUs, summing to 38 min.", "r²SCAN DFPT permittivity and Born charges with their ground state (7 atoms, 72 k-points, 72-point k-mesh for the field's response in a reduced basis, 256-point k-mesh for the sum of the electric susceptibility): 3.5 min on 4 vCPUs (Intel Xeon).", "phonopy, phonon spectrum and thermal properties from given force constants (7 atoms): 3 s on 4 vCPUs (Intel Xeon).", "phonopy, phonon density of states from given force constants (7 atoms): 3 s on 4 vCPUs (Intel Xeon).", "phonopy, phonon dispersion from given force constants (7 atoms): 2 s on 4 vCPUs (Intel Xeon).", "Together these used 15 vCPU-hours."]}}